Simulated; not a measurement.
{"property": "adsorption energy", "adsorbate": "tBuNH2", "adsorbate_name": "tert-butylamine", "adsorbate_formula": "C4H11N", "surface": "bare NiSi(010), in the setting Pnma, whose b is the shortest axis", "series": ["Adsorption of ammonia and the primary amines, RNH2, on bare NiSi(010), in the setting Pnma, whose b is the shortest axis, changing the group R", "Adsorption of tBuNH2 on bare silicides and aluminides, changing the compound"], "definition": "The energy of the slab with one adsorbate, less those of the relaxed clean slab and the free adsorbate, so that a negative one means binding. It has no zero-point, thermal or spin–orbit term.", "method": "Plane-wave PAW DFT, with a dipole correction and Gaussian smearing of 0.2 eV, extrapolated to none. r²SCAN+rVV10 relaxed the slabs at a cutoff of 570 eV with a shifted 2×2 mesh, and their energies are single points with a shifted 3×3 mesh. rev-vdW-DF2 and vdW-DF2 each relaxed the lowest structure and its references again, with no search of its own (so a looser form may be lower in it) and with the slab scaled to its own lattice, at 510 eV (570 for vdW-DF2). The free adsorbate is in a box, at Γ with 0.01 eV of smearing, relaxed from a conformer that the learned potential OrbMol chose. The DFT code's cutoffs are the middle of a smooth edge, and its single points have its search for lower electronic states. The slab's runs have no spin.", "slab": "The slab was cut from the bulk crystal, with 5 atomic layers. The lowest 2 are held at the bulk's places. Its cell has 40 Ni and 40 Si, and one adsorbate on one side, which is 0.89 per nm².", "search": "The learned potential PET-MAD with D3 and another learned potential proposed poses from 240 starts and 48 further moves. DFT took a few steps in 10 trials, and went on to relax 3. The search was for the whole molecule, and didn't look for its reactions, whose products may lie much lower. Starts were put in contact, so a barrier may lie between the gas and a structure here.", "known_errors": "This sort of face wasn't checked against measurements. On others r²SCAN+rVV10 mostly bound small adsorbates too strongly, with mean errors of 23% for atoms, radicals and CO on bare metals, 31% for other molecules there and 41% on bare conducting compounds. Against the RPA on its own structures, on Cu, Ru, Mo and TiN, r²SCAN+rVV10 bound molecules more strongly by 0.42 eV on average (44%, in 38 cases), and atoms and radicals by 0.45 eV (12%, in 17). rev-vdW-DF2 did so by 21% and 13%. In 70 random cases, two searches that were at least as thorough as this one differed by over 0.05 eV in five (by up to 1.2 eV, or about 50%), and in a sixth only one of them found a minimum with the molecule whole. So a lower structure is missed in a few per cent or more. In 25 cases, 1.3 to 2 times the area moved the energy by 0.02 eV on average (1%), and 0.19 at most. On ten metallic faces two more held layers moved CO's and O's energies by 0.06 eV on average (2%), and by 0.13 at most.", "notes": ["This five-layer slab takes a (1×2) distortion of up to 0.5 Å, which is calculated and not a measured one, and an adsorbate can change it.", "The energies here count from a higher, metastable form."], "adsorption_energy_eV": {"r²SCAN+rVV10": -1.83, "rev-vdW-DF2": -1.58, "vdW-DF2": -1.07}, "agreement": "The 3 functionals agree on the sign. They span 0.76 eV, or 42% of r²SCAN+rVV10's value.", "log10_of_the_desorption_rate_per_s": {"about": "Only an estimate, which takes the binding energy for the barrier. Its prefactor of 1e16 per second is assumed, and could be off by two or three powers of ten. Each 0.1 eV of error in the energy is about another, and r²SCAN+rVV10 mostly binds too strongly, so the true rate is probably higher, and may lie outside the range. A reaction may come first.", "150 °C": {"r²SCAN+rVV10": -6, "range_over_the_functionals": [-6, 3]}, "300 °C": {"r²SCAN+rVV10": 0, "range_over_the_functionals": [0, 7]}}, "in_r²SCAN+rVV10": {"geometry": {"about": "A bond here is a distance within 0.4 Å of the sum of two covalent radii, or 0.3 Å with H.", "binding": "Its N is bonded to 1 Si of the surface.", "bonds_to_the_surface": {"adsorbate N (which had bonds to 1 C and 2 H) to surface Si": {"ang": [1.93], "bond_index_ICOBI": [0.57]}}, "height_of_its_lowest_N_over_the_outermost_Ni_and_Si_ang": 1.75, "its_most_changed_bonds_free_and_adsorbed_ang": {"C–N": [[1.473, 1.518]], "N–H": [[1.015, 1.028], [1.015, 1.027]], "C–H": [[1.09, 1.101], [1.09, 1.094], [1.093, 1.09], [1.093, 1.092]]}, "angles_free_and_adsorbed_deg": {"at its bonded N": [[106.1, 109.6, 109.6], [104.4, 108.9, 109.1]]}, "largest_move_in_the_slab_but_for_H_ang": {"Si": 0.07}, "shortest_distance_to_its_periodic_images_ang": 6.31}, "parts_of_the_energy_eV": {"straining_the_slab": 0.05, "straining_the_adsorbate": 0.09, "between_its_periodic_images_without_the_slab": 0.0, "joining_the_two_in_those_shapes": -1.97}, "rVV10's_term_within_the_whole_eV": -0.43, "bader_charges_e": {"net_on_the_adsorbate's_atoms": -0.06, "at_its_closest_bonds_before_and_after": {"adsorbate N (which had bonds to 1 C and 2 H)": [-1.03, -1.3], "surface Si": [0.27, 0.74]}}, "dipole_of_the_free_adsorbate_debye": 1.21, "work_function_clean_and_covered_eV": [4.81, 3.62], "other_relaxed_structures": [{"binding": "Its N is bonded to 1 Ni of the surface.", "closest_bonds": ["adsorbate N (which had bonds to 1 C and 2 H) to surface Ni, 2.05 Å"], "energy_from_the_same_zero_eV": -1.38}], "structure": {"about": "In Å, from the slab's nearest atom, with z along the outward normal.", "cell_ang": [[10.179, 0.0, 0.0], [0.0, 11.095, 0.0], [0.0, 0.0, 28.0]], "adsorbate": ["C -1.56 0.25 2.91", "C -0.09 -0.16 3.02", "C 0.81 1.04 3.25", "C 0.09 -1.21 4.11", "N 0.32 -0.82 1.72", "H -1.69 1.05 2.17", "H -2.19 -0.59 2.63", "H -1.90 0.63 3.88", "H 0.55 1.51 4.20", "H 1.86 0.75 3.29", "H 0.69 1.78 2.45", "H -0.55 -2.08 3.94", "H -0.17 -0.79 5.08", "H 1.13 -1.55 4.16", "H 1.33 -1.04 1.76", "H -0.14 -1.73 1.64"], "nearest_atoms_of_the_slab": ["Si 0.00 0.00 0.00", "Ni -1.69 1.46 -0.03", "Ni 0.89 2.19 -0.14", "Si 2.58 -2.72 0.03", "Si -2.52 -2.67 0.07", "Ni 0.86 -4.11 -0.04", "Ni 0.97 -1.65 -1.44", "Ni -1.57 -1.05 -1.37", "Si -0.66 -3.27 -1.46", "Si -2.40 3.70 -0.02", "Ni -4.18 2.19 -0.10", "Si 1.91 0.55 -1.44", "Ni 3.41 1.43 -0.03", "Si 2.70 3.66 -0.04", "Ni 3.53 -1.06 -1.40", "Ni -1.65 -4.88 -0.07"]}}, "as_the_other_functionals_relaxed_it": {"rev-vdW-DF2": {"lattice_longer_by_percent": 0.9, "bond_from_its_N_to_Si_ang": 1.96, "clean_slab's_largest_move_from_r²SCAN+rVV10's_scaled_one_ang": 0.5}, "vdW-DF2": {"lattice_longer_by_percent": 4.0, "bond_from_its_N_to_Si_ang": 2.03, "clean_slab's_largest_move_from_r²SCAN+rVV10's_scaled_one_ang": 0.5}}, "orbital_levels_from_the_vacuum_eV": {"about": "An empty level within 1.2 eV of the vacuum is left out.", "r²SCAN+rVV10": {"free_adsorbate": {"highest_filled": -5.71}}}, "runs_below": "They are those on the slab with its adsorbate, and any that ran out of memory. The references' had like inputs, and are left out with their warnings. The first steps were stopped after six on purpose, which the DFT code can call a failure.", "run_times": ["relaxations with a learned potential, and not DFT (96 atoms): 40 s on one shared H100.", "search for poses with the learned potential PET-MAD-S 1.6.0 and D3 (96 atoms): 1,635 s on 16 vCPUs (AMD EPYC).", "r²SCAN+rVV10 first steps from several poses in the DFT code, 3 runs (96 atoms): 526 to 1,307 s each on 8 vCPUs (AMD EPYC).", "r²SCAN+rVV10 relaxation, 3 runs (96 atoms): 104 to 839 s each on 8 vCPUs (AMD EPYC).", "run in the DFT code that needed more memory: 556 s on 8 vCPUs (AMD EPYC).", "r²SCAN+rVV10 single point (96 atoms): 449 s on 16 vCPUs (AMD EPYC).", "r²SCAN+rVV10 single point (96 atoms): 369 s on 8 vCPUs (AMD EPYC).", "rev-vdW-DF2 relaxation (96 atoms): 588 s on 8 vCPUs (AMD EPYC).", "rev-vdW-DF2 single point (96 atoms): 153 s on 8 vCPUs (AMD EPYC).", "vdW-DF2 relaxation (96 atoms): 843 s on 8 vCPUs (AMD EPYC).", "vdW-DF2 single point (96 atoms): 127 s on 8 vCPUs (AMD EPYC)."]}